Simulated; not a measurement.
{"formula": "Mg6InBi", "space_group": "P4/mmm", "property": "orbital make-up of the electronic states", "method": {"name": "r²SCAN, with Löwdin's projections of the states", "program": "our DFT code", "known_error": "In our tests on 61 crystals, our DFT code and VASP agreed within 0.05 eV on a centre and 1 point on a share nine times in ten, but another choice of orbitals often changes a share by 10 to 60% of itself, and typically moves a centre by 0.1 eV, or by 0.3 for an early metal's d and 0.7 for a metal's p."}, "notes": ["Our DFT code projects the states on free atoms' orbitals, made orthogonal by Löwdin's method, and our own script averages over energy, so counts and shares are approximate.", "A shell's centre is the mean energy of the middle 80% of its filled states, over all its element's atoms, and its marks are the means around their 10% and 90% points. Its count includes its share of the bonds, so a formally empty shell has one too.", "Energies are from the Fermi level, and states are counted down to −17 eV. A shell may have gaps between its marks, so its centre is a mean and needn't be a level. Weight in a distant band can pull a mark far out, and the centre too.", "Densities of states are of both spins, and are converged to about 5%, except beside narrow peaks and in dips. Those at the Fermi level are averaged over about 0.1 eV, so beside a steep edge they take in its tail.", "These states are calculated without spin–orbit coupling, which would split Bi 6p and In 5p."], "caution": "Some of these results are doubtful; see the notes after them.", "values": {"filled_shells": {"In 5s": {"electrons_per_atom": 1.7, "centre_eV": -5.7, "lower_mark_eV": -7.7, "upper_mark_eV": -2.1}, "In 5p": {"electrons_per_atom": 3.7, "centre_eV": -2.49, "lower_mark_eV": -5.2, "upper_mark_eV": -0.5}, "Bi 6s": {"electrons_per_atom": 1.9, "centre_eV": -11.48, "lower_mark_eV": -11.9, "upper_mark_eV": -7.2}, "Bi 6p": {"electrons_per_atom": 4.6, "centre_eV": -3.25, "lower_mark_eV": -5.4, "upper_mark_eV": -1.1}}, "states_at_the_fermi_level_per_eV_per_atom": 0.38, "mean_states_per_eV_per_atom_in_ranges_from_the_fermi_level": {"−1.5 to 0 eV": 0.36, "−0.3 to 0 eV": 0.38, "0 to 0.3 eV": 0.37, "0 to 1.5 eV": 0.37}, "shares_at_the_fermi_level_percent": {"In 5p": 23, "Bi 6p": 12, "In 5s": 2, "Bi 6s": 1, "the rest": 62}, "states_at_the_fermi_level_per_eV_per_atom_of_its_element": {"In 5s": 0.048, "In 5p": 0.71, "Bi 6s": 0.026, "Bi 6p": 0.37}}, "structure": {"cell": {"a": 4.498, "c": 9.083}, "sites": [["Mg", "1a", 0, 0, 0], ["Mg", "1b", 0, 0, 0.5], ["Mg", "4i", 0, 0.5, 0.2369], ["In", "1c", 0.5, 0.5, 0], ["Bi", "1d", 0.5, 0.5, 0.5]], "relaxed_in": "r²SCAN", "starting_structure": "a calculated one from the Alexandria database"}, "ground_state": {"method": "r²SCAN", "program": "our DFT code", "energy_above_hull_meV_per_atom": 39, "magnetic_order": "none"}, "notes_on_the_results": {"notes": ["Within 1.5 eV of the Fermi level the density of states, per eV and atom and averaged over about 0.1 eV, is highest (0.44) at the upper end of that range. Within 1.5 eV of the Fermi level it is lowest (0.30) at +0.60 eV.", "The rest of the states lies in shells that aren't named, such as most elements' outer s, or in no orbital, as between the atoms. At the Fermi level it is so large that the named shells are a poor description. Most metals' empty p shells aren't projected on, so their neighbours' counts and shares take in part of that weight."]}, "run_times": {"this_property": ["Our DFT code, r²SCAN single point with density of states (8 atoms, 256 k-points, 1,800-point k-mesh for the density of states): 12 s on 16 vCPUs (AMD EPYC)."]}}